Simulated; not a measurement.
{"formula": "InAs", "crystal": "InAs", "space_group": "F-43m", "property": "how much a point defect lowers the lattice thermal conductivity", "of": {"defect": "W on In's site", "site": "4a (0, 0, 0)", "charge": 1, "unpaired_electrons": 2, "guest's_distance_from_that_site_in_r²SCAN_Å": 0.01, "masses_amu": {"W": 183.8, "In": 114.8}, "1e20_per_cm3_as_percent_of_the_atoms": 0.29}, "series": ["Defects on In's site in InAs, at a charge of +1, as scatterers of heat", "W on In's site in InAs, at each charge, as a scatterer of heat", "W on In's site in different crystals, at a charge of +1, as a scatterer of heat"], "method": {"programs": "VASP 6.6.1 for the forces, phono3py 4.13 for three-phonon scattering and the Boltzmann equation, FourPhonon 1.3 for four-phonon scattering, and our own scripts for the sum over the three lowest branches, isotope scattering (by Tamura's formula), relaxations, force constants and T-matrix", "steps": ["The defect's spin and starting structure were taken from a separate search of ours in VASP, among several structures.", "It was relaxed in r²SCAN in supercells of 64 and 216 sites, and from r²SCAN's structure in HSE06 and in PBEsol in 64, each at that method's own lattice constants, in a uniform background charge, with its spin held. Since one k-point can distort a defect in the small supercell, r²SCAN relaxed it there with 4 symmetric ones, and the force that one alone then leaves was taken out of the other two methods' relaxations. Its distances and stretching constants are given for the large supercell in r²SCAN, and for the small one in the other two. ", "In each of those, force constants were calculated for the guest and its first neighbours, and for any far-moved or spin-bearing atoms and their neighbours, by moves of ±0.02 Å, with symmetry used for equivalent atoms. In r²SCAN's small supercell that was done for the nearest 17 atoms, out to about the second neighbours, and every method takes the outer ones' part from there. HSE06 and PBEsol take the change from the small supercell to the large one from r²SCAN. Further out, to about 12 Å, the change in the force constants comes from the defect's strain and the pure crystal's third-order constants.", "Each phonon's rate of scattering is the T-matrix's, which holds to all orders for one defect in an endless crystal (after Mingo and others, 2010). It's averaged over the defect's orientations, multiplied by the concentration, and added to the phonon's other rates. A rate that is given for a frequency is a weighted mean over the phonons within about 12% of it, each scaled to it as the fourth power (or within about 20% and as the square, for the pure crystal's). So near a sharp resonance it can be far from the rate at that very frequency. Mass and bonds interfere, so their separate parts don't add up to the whole. A resonance here is a frequency at which one scattering channel's phase shift rises through an odd multiple of π/2, where that channel scatters as strongly as it can. It may be sharp or very broad, and is counted only if the shift goes on by at least 0.1π before it falls back. The shifts are found with the crystal's spectrum smoothed over about 0.2% of its highest frequency, so a resonance that needs a sharper feature of that spectrum, such as a flat band's edge, isn't counted. In 200 tests on coarser grids of frequencies and wavevectors, 96% gave the same result within 3%. In the others the lowest resonance moved by up to 60%, or was found on only one grid.", "The pure crystal was relaxed in each method, at 0 K and with no thermal expansion. HSE06's was relaxed in r²SCAN with the hybrid's change in the forces and stress added, as found in a supercell of 64 atoms.", "Its harmonic force constants come from moving each atom by ±0.02 Å, in r²SCAN in a supercell of 216 atoms. HSE06's and PBEsol's are those, plus the method's own difference from r²SCAN in 64 atoms. Each supercell has one k-point, away from Γ, and a cutoff of 420 eV. The host's In has its d shell in the PAW core. The dipoles' long-range part has VASP's Born charges in PBEsol, and the electronic permittivity in HSE06 from our DFT code. It's multiplied by 1.01 in HSE06 and 0.86 in PBEsol, as fitted to their distant force constants.", "Its third- and fourth-order constants were fitted to the forces in small, randomly shaken supercells, in r²SCAN and in PBEsol. HSE06 has no fit of its own. It takes r²SCAN's, with the third order multiplied by 1.03, the ratio of the two methods' cubic forces in one shaken supercell.", "The conductivity is the lattice's alone, with three-phonon, four-phonon and natural isotope scattering, and is a mean over directions unless one is named. Relaxation times were summed over a mesh of 29,791 wavevectors, except in the three lowest branches, which our own script summed over 6,000 distinct ones that crowd towards Γ. There the three- and four-phonon rates are interpolated, with the three-phonon ones near Γ calculated on meshes two and four times as fine. For longer waves than were calculated, both are taken to fall as the square of the frequency. What the full solution of the Boltzmann equation adds to the relaxation times' result was taken from a mesh of 9,261 wavevectors, and the tunnelling between branches was added."], "known_error": "This method missed our pass mark against measurements at 300 K. For 11 impurities that give few free carriers, r²SCAN's added thermal resistivity is typically off by a factor of 1.6, either way, where the mark was 1.5. The worst three are off by 2.5 to 3, and the conductivity itself typically by 22%. Of 21 pairs of their samples that differ clearly, 15 are in the right order. A twelfth impurity gave no result. It's much worse for dopants that give free carriers. For five in Si, 3C-SiC and GaN, the measured added resistivity is typically four times r²SCAN's, and can be far more, probably because the carriers' own scattering is left out. So these values aren't those of a crystal with that many free carriers. The change in the force constants is cut off beyond the nearest atoms, in every method alike. Against r²SCAN's own forces for a frozen sound wave, on ten dopants, that put the bonds' part of the scattering off by about 10% in the middle of the acoustic band, and by a typical factor of 1.5 (2.7 at worst) at the lowest frequencies tested, either way. Against published calculations of 12 defects, r²SCAN's added resistivity is within 40% for nine. For three shallow dopants it's about two to four times smaller than theirs, which we haven't explained."}, "results": {"r²SCAN": {"mean_conductivity_at_300_K_without_free_carriers_W_per_m_K": {"pure": 25.3, "1e17 per cm³": 25.3, "1e18 per cm³": 25.2, "1e19 per cm³": 24.4, "1e20 per cm³": 19.1, "1e21 per cm³": 9.82}, "defects_per_cm3_that_lower_it_by": {"a tenth": 3e+19, "half": 4.7e+20}, "with_1e20_defects_per_cm3": {"fall_at_300_K_percent": 24, "added_thermal_resistivity_at_300_K_m_K_per_kW": 13, "conductivity_at_300_K_with_part_of_the_scattering_W_per_m_K": {"the change of mass alone": 20.0, "the change of the bonds alone": 19.7}, "other_conductivities_W_per_m_K": {"at 200 K": {"pure": 42.9, "with_defects": 28.3}, "at 400 K": {"pure": 17.5, "with_defects": 14.3}, "at 600 K": {"pure": 10.3, "with_defects": 9.13}, "with boundaries that limit free paths to 20 nm, at 300 K": {"pure": 3.37, "with_defects": 2.87}, "with boundaries that limit free paths to 100 nm, at 300 K": {"pure": 7.73, "with_defects": 6.1}, "with boundaries that limit free paths to 1000 nm, at 300 K": {"pure": 16.4, "with_defects": 12.1}}, "below_which_half_of_the_heat_is_carried_by_relaxation_times_at_300_K": {"frequency_THz": {"pure": 1.1}, "free_path_nm": {"pure": 420}}, "mean_scattering_rates_of_phonons_at_300_K_per_ns": {"0.5 THz": {"by_the_defects": 0.045, "by_their_mass_alone": 0.026, "by_their_bonds_alone": 0.027, "in_the_pure_crystal": 2.8}, "1 THz": {"by_the_defects": 1.6, "by_their_mass_alone": 1.1, "by_their_bonds_alone": 1.5, "in_the_pure_crystal": 5.0}, "1.5 THz": {"by_the_defects": 17, "by_their_mass_alone": 18, "by_their_bonds_alone": 18, "in_the_pure_crystal": 29}, "2 THz": {"by_the_defects": 35, "by_their_mass_alone": 7.8, "by_their_bonds_alone": 59, "in_the_pure_crystal": 100}}}, "lowest_resonance": "none up to 2.8 THz, below which over 90% of the pure crystal's heat is carried", "the_guest's_neighbours": [{"to": "4 As", "distance_Å": 2.47, "stretching_constant_eV_per_Å2": 8.6}], "In's_neighbours_in_the_pure_crystal": [{"to": "4 As", "distance_Å": 2.65, "stretching_constant_eV_per_Å2": 5.2}], "principal_stiffnesses_against_moving_that_atom_alone_eV_per_Å2": {"W": [15.7, 15.7, 15.7], "In in the pure crystal": [8.2, 8.2, 8.2]}}, "HSE06": {"mean_conductivity_at_300_K_without_free_carriers_W_per_m_K": {"pure": 28.4, "1e17 per cm³": 28.4, "1e18 per cm³": 28.3, "1e19 per cm³": 27.4, "1e20 per cm³": 21.5, "1e21 per cm³": 10.8}, "defects_per_cm3_that_lower_it_by": {"a tenth": 3e+19, "half": 4.5e+20}, "with_1e20_defects_per_cm3": {"fall_at_300_K_percent": 24, "added_thermal_resistivity_at_300_K_m_K_per_kW": 11, "conductivity_at_300_K_with_part_of_the_scattering_W_per_m_K": {"the change of mass alone": 22.2, "the change of the bonds alone": 22.2}, "other_conductivities_W_per_m_K": {"at 200 K": {"pure": 47.7, "with_defects": 31.7}, "at 400 K": {"pure": 19.9, "with_defects": 16.2}, "at 600 K": {"pure": 11.9, "with_defects": 10.4}, "with boundaries that limit free paths to 20 nm, at 300 K": {"pure": 3.5, "with_defects": 3.02}, "with boundaries that limit free paths to 100 nm, at 300 K": {"pure": 8.21, "with_defects": 6.58}, "with boundaries that limit free paths to 1000 nm, at 300 K": {"pure": 18.0, "with_defects": 13.4}}, "below_which_half_of_the_heat_is_carried_by_relaxation_times_at_300_K": {"frequency_THz": {"pure": 1.1}, "free_path_nm": {"pure": 470}}, "mean_scattering_rates_of_phonons_at_300_K_per_ns": {"0.5 THz": {"by_the_defects": 0.042, "by_their_mass_alone": 0.022, "by_their_bonds_alone": 0.025, "in_the_pure_crystal": 2.5}, "1 THz": {"by_the_defects": 1.3, "by_their_mass_alone": 0.84, "by_their_bonds_alone": 1.1, "in_the_pure_crystal": 4.1}, "1.5 THz": {"by_the_defects": 12, "by_their_mass_alone": 19, "by_their_bonds_alone": 13, "in_the_pure_crystal": 23}, "2 THz": {"by_the_defects": 29, "by_their_mass_alone": 8.6, "by_their_bonds_alone": 51, "in_the_pure_crystal": 88}}}, "lowest_resonance": "none up to 2.9 THz, below which over 90% of the pure crystal's heat is carried", "the_guest's_neighbours": [{"to": "4 As", "distance_Å": 2.47, "stretching_constant_eV_per_Å2": 8.4}], "In's_neighbours_in_the_pure_crystal": [{"to": "4 As", "distance_Å": 2.65, "stretching_constant_eV_per_Å2": 5.3}], "principal_stiffnesses_against_moving_that_atom_alone_eV_per_Å2": {"W": [15.6, 15.6, 15.6], "In in the pure crystal": [8.4, 8.4, 8.4]}}, "PBEsol": {"mean_conductivity_at_300_K_without_free_carriers_W_per_m_K": {"pure": 21.6, "1e17 per cm³": 21.5, "1e18 per cm³": 21.4, "1e19 per cm³": 20.4, "1e20 per cm³": 15.2, "1e21 per cm³": 7.85}, "defects_per_cm3_that_lower_it_by": {"a tenth": 2.1e+19, "half": 3.6e+20}, "with_1e20_defects_per_cm3": {"fall_at_300_K_percent": 29, "added_thermal_resistivity_at_300_K_m_K_per_kW": 19, "conductivity_at_300_K_with_part_of_the_scattering_W_per_m_K": {"the change of mass alone": 17.4, "the change of the bonds alone": 15.6}, "other_conductivities_W_per_m_K": {"at 200 K": {"pure": 37.1, "with_defects": 22.4}, "at 400 K": {"pure": 14.6, "with_defects": 11.3}, "at 600 K": {"pure": 8.51, "with_defects": 7.3}, "with boundaries that limit free paths to 20 nm, at 300 K": {"pure": 3.21, "with_defects": 2.6}, "with boundaries that limit free paths to 100 nm, at 300 K": {"pure": 7.06, "with_defects": 5.13}, "with boundaries that limit free paths to 1000 nm, at 300 K": {"pure": 14.2, "with_defects": 9.6}}, "below_which_half_of_the_heat_is_carried_by_relaxation_times_at_300_K": {"frequency_THz": {"pure": 1.0}, "free_path_nm": {"pure": 360}}, "mean_scattering_rates_of_phonons_at_300_K_per_ns": {"0.5 THz": {"by_the_defects": 0.077, "by_their_mass_alone": 0.032, "by_their_bonds_alone": 0.056, "in_the_pure_crystal": 3.2}, "1 THz": {"by_the_defects": 4.5, "by_their_mass_alone": 1.9, "by_their_bonds_alone": 4.2, "in_the_pure_crystal": 7.5}, "1.5 THz": {"by_the_defects": 39, "by_their_mass_alone": 13, "by_their_bonds_alone": 40, "in_the_pure_crystal": 40}, "2 THz": {"by_the_defects": 30, "by_their_mass_alone": 8.0, "by_their_bonds_alone": 56, "in_the_pure_crystal": 110}}}, "lowest_resonance": "none up to 2.6 THz, below which over 90% of the pure crystal's heat is carried", "the_guest's_neighbours": [{"to": "4 As", "distance_Å": 2.45, "stretching_constant_eV_per_Å2": 9.1}], "In's_neighbours_in_the_pure_crystal": [{"to": "4 As", "distance_Å": 2.65, "stretching_constant_eV_per_Å2": 5.2}], "principal_stiffnesses_against_moving_that_atom_alone_eV_per_Å2": {"W": [16.5, 16.5, 16.5], "In in the pure crystal": [7.9, 7.9, 7.9]}}}, "agreement": "At 300 K, 1e20 of these defects per cm³ lower the mean conductivity by 24% in r²SCAN, 24% in HSE06 and 29% in PBEsol. So the methods roughly agree on the added resistivity, whose largest value is 1.70 times the smallest. Beside that of the In that it replaces, the guest's mean stiffness is 93% higher in r²SCAN, 86% higher in HSE06 and 110% higher in PBEsol. In r²SCAN and HSE06 the changes of mass and of the bonds scatter about equally; in PBEsol the change of the bonds alone scatters more than that of mass. None of them has a resonance in the range that was searched.", "structure": {"host": {"cell_in_Å": {"r²SCAN": {"a": 6.131}, "HSE06": {"a": 6.109}, "PBEsol": {"a": 6.123}}, "sites_in_r²SCAN": [["In", "4a", 0.0, 0.0, 0.0], ["As", "4c", 0.25, 0.25, 0.25]], "starting_structure": "a measured one from the Crystallography Open Database"}, "the_guest's_place_in_r²SCAN_as_fractions_of_the_cell": [0.001, 0.001, 0.999], "nearby_atoms_in_r²SCAN_in_Å_from_the_guest_with_x_along_a_and_y_in_the_plane_of_a_and_b": [["W", 0.0, 0.0, 0.0], ["As", 1.42, 1.42, 1.43], ["As", -1.42, -1.42, 1.42], ["As", -1.43, 1.42, -1.42], ["As", 1.42, -1.43, -1.42], ["In", 3.05, 3.05, -0.02], ["In", 0.02, 3.05, -3.05], ["In", 3.05, 0.02, -3.05], ["In", -3.05, -3.05, -0.02], ["In", -3.06, -0.03, -3.05], ["In", 3.05, -0.03, 3.06], ["In", 0.02, -3.05, 3.05], ["In", 3.05, -3.06, 0.03], ["In", -0.03, -3.06, -3.05], ["In", -3.06, 3.05, 0.03], ["In", -3.05, 0.02, 3.05], ["In", -0.03, 3.05, 3.06]]}, "notes": {"on all the methods": ["These values are for this defect alone, spread at random, with no clusters or precipitates. The higher concentrations may be far more than the crystal can dissolve.", "A charged defect comes with free carriers or with other defects that balance its charge, and their own scattering is left out, as is any heat that carriers conduct. For a shallow dopant, the free carriers can scatter more than the dopant does.", "The charge's pull on the ions is included only within the supercell. In 16 tests in r²SCAN, carrying it on to 11 Å by Coulomb's law typically raised the added resistivity by about 10% (from −4 to +21%), so it's probably a little low here, unless other charges screen that pull. The rates at the lowest frequencies typically rose by half, and at most nearly threefold, while some others fell. In 56 more tests it moved the lowest resonance by over 10% in about a tenth, and at most by a factor of two.", "Scattering by the defect's spin, or by its hopping between equivalent distortions, is left out.", "Spin–orbit coupling is left out.", "In r²SCAN, the added resistivity at 1e20 per cm³ changes by 1.6% without the finest mesh of wavevectors, by relaxation times, and by 15% if the second neighbours' own force constants come from the strain alone.", "The pure crystal's band gap closes, or nearly so, at Γ in r²SCAN and PBEsol. The supercells' k-points avoid Γ, and have a gap.", "The pure crystal's own force constants and scattering rates were calculated once beforehand, in 125 core-hours, which the runs below leave out.", "VASP prints its BRMIX warning once in a charged cell's first, rough run, since that starts from neutral atoms' density. That one is harmless."]}, "run_times": ["r²SCAN relaxation in VASP, 11 runs (64 to 216 atoms): 1,056 to 3,926 s each on 32 vCPUs (AMD EPYC, Intel Xeon).", "r²SCAN relaxation in VASP (64 atoms): 158 s on 16 vCPUs (Intel Xeon).", "r²SCAN force constants in VASP (64 atoms): 1,846 s on 16 vCPUs (AMD EPYC).", "the change in the force constants, and the supercell's stability, 4 runs: 2 to 3 s each on 4 vCPUs (AMD EPYC, Intel Xeon).", "r²SCAN force constants in VASP, 2 runs (216 atoms): 3,235 to 4,169 s each on 32 vCPUs (AMD EPYC, Intel Xeon).", "the change in the force constants, matched between the supercells, 3 runs: 1 s each on 4 vCPUs (Intel Xeon).", "the T-matrix, and the Boltzmann equation in phono3py, 3 runs: 307 to 314 s each on 16 vCPUs (AMD EPYC, Intel Xeon).", "the scattering's phase shifts, for any resonances, 3 runs: 69 to 114 s each on 16 vCPUs (AMD EPYC, Intel Xeon).", "HSE06 relaxation in VASP (64 atoms): 511 s on 32 vCPUs (AMD EPYC).", "HSE06 single point, with the orbitals' phases, in VASP (64 atoms): 331 s on 32 vCPUs (Intel Xeon).", "HSE06 force constants in VASP (64 atoms): 2,301 s on 32 vCPUs (AMD EPYC).", "PBEsol relaxation in VASP, 2 runs (64 atoms): 538 to 816 s each on 16 vCPUs (AMD EPYC, Intel Xeon).", "PBEsol force constants in VASP (64 atoms): 382 s on 16 vCPUs (AMD EPYC)."]}